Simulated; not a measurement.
{"formula": "FrLiCu2Cl4", "space_group": "I222", "property": "orbital make-up of the electronic states", "method": {"name": "r²SCAN+rVV10, with Löwdin's projections of the states", "program": "our DFT code", "known_error": "In our tests on 61 crystals, our DFT code and VASP agreed within 0.05 eV on a centre and 1 point on a share nine times in ten, but another choice of orbitals often changes a share by 10 to 60% of itself, and typically moves a centre by 0.1 eV, or by 0.3 for an early metal's d and 0.7 for a metal's p."}, "notes": ["Our DFT code projects the states on free atoms' orbitals, made orthogonal by Löwdin's method, and our own script averages over energy, so counts and shares are approximate.", "A shell's centre is the mean energy of the middle 80% of its filled states, over all its element's atoms, and its marks are the means around their 10% and 90% points. Its count includes its share of the bonds, so a formally empty shell has one too.", "Energies are from the valence-band top, and states are counted down to −12 eV, or −17 for Cl 3p. A shell may have gaps between its marks, so its centre is a mean and needn't be a level. Weight in a distant band can pull a mark far out, and the centre too.", "The shares of the highest filled and the lowest empty state are means over any states that are degenerate with them. Those within 0.3 eV can differ, since a flatter band nearby can outweigh that state.", "The values leave out spin–orbit coupling.", "The remaining notes are on the crystal's structure and ground state.", "Nearly all the compounds of Fr from which the hull is built are copies of like elements' compounds, so a missing competing phase is likelier than usual.", "r²SCAN binds monovalent Cu in halides too weakly against divalent Cu and the metal, by 0.3 to 0.5 eV for each Cu atom in our tests against measurement. So it makes the real CuCl, CuBr and CuI unstable, and halides with less Cu too stable.", "r²SCAN+rVV10 puts Cu's and Ag's filled d levels too high, so such a compound's gap is typically 1 to 2 eV too narrow, and can close."], "caution": "Some of these results are doubtful; see the notes after them.", "values": {"filled_shells": {"Cu 3d": {"electrons_per_atom": 9.8, "centre_eV": -1.18, "lower_mark_eV": -3.1, "upper_mark_eV": -0.6}, "Cl 3p": {"electrons_per_atom": 5.7, "centre_eV": -3.68, "lower_mark_eV": -5.0, "upper_mark_eV": -2.0}}, "shares_within_0.3_eV_of_the_valence_band_top_percent": {"Cu 3d": 72, "Cl 3p": 17, "the rest": 10}, "shares_within_0.3_eV_of_the_conduction_band_bottom_percent": {"Cl 3p": 12, "Cu 3d": 11, "the rest": 77}, "shares_of_the_highest_filled_state_percent": {"Cu 3d": 69, "Cl 3p": 21, "the rest": 10}, "shares_of_the_lowest_empty_state_percent": {"Cu 3d": 11, "Cl 3p": 9, "the rest": 79}}, "structure": {"cell": {"a": 6.215, "b": 8.032, "c": 8.872}, "sites": [["Fr", "2a", 0, 0, 0], ["Li", "2c", 0, 0, 0.5], ["Cu", "4j", 0, 0.5, 0.1447], ["Cl", "8k", 0.2269, 0.1581, 0.3396]], "relaxed_in": "r²SCAN+rVV10", "starting_structure": "a guess, made by putting other elements into another crystal's structure, with its cell estimated from like compounds, by learned potentials and a fit to DFT's volumes"}, "ground_state": {"method": "r²SCAN+rVV10", "program": "our DFT code", "energy_above_hull_meV_per_atom": 56, "magnetic_order": "none"}, "notes_on_the_results": {"notes": ["The rest of the states lies in shells that aren't named, such as most elements' outer s, or in no orbital, as between the atoms. At the conduction-band bottom it is so large that the named shells are a poor description. Most metals' empty p shells aren't projected on, so their neighbours' counts and shares take in part of that weight."]}, "run_times": {"this_property": ["Our DFT code, r²SCAN+rVV10 single point with density of states (8 atoms, 5×5×5 k-mesh, 11×11×11 k-mesh for the density of states): 64 s on 16 vCPUs (Intel Xeon)."]}}